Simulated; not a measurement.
{"formula": "Ti3CoNi2", "space_group": "P-3m1", "property": "electric field gradients and quadrupole couplings", "method": {"name": "r²SCAN", "program": "our DFT code", "known_error": "In our tests on 74 crystals, none a known magnet or with a U, 83 quadrupole couplings lay typically 10% from the measured ones, but small ones can be far off, and in four salts with nearly degenerate d orbitals Fe's Mössbauer splittings were mostly 1.6 to 3 times too large."}, "notes": ["The gradients are for atoms at rest. Vzz is the tensor's principal value of largest size. A coupling is the size of eQVzz/h, for the isotope's tabulated quadrupole moment Q (Stone, IAEA, INDC(NDS)-0833, 2021). A site's number counts its element's sites in the structure's order.", "The gradients are those of the magnetic state, whose order, uneven filling of the orbitals or slight distortion can give a site a gradient or an asymmetry that the structure's symmetry forbids. Where it makes a site's atoms differ, the largest is given. An NQR line leaves out the hyperfine field of that order, which would split it.", "The remaining notes are on the crystal's structure and ground state.", "r²SCAN puts the magnetic metals Cr, Fe and Co too low in energy beside many of their compounds, so one that has been made can seem unstable, most of all where that element is among its competing phases.", "r²SCAN can give a metal moments that are too large, or that the real one lacks, and can choose the wrong order."], "caution": "Some of these results are doubtful; see the notes after them.", "structure": {"cell": {"a": 4.237, "c": 10.372}, "sites": [["Ti", "2c", 0, 0, 0.2484], ["Ti", "2d", "1/3", "2/3", 0.0849], ["Ti", "2d", "1/3", "2/3", 0.5872], ["Co", "2d", "1/3", "2/3", 0.8353], ["Ni", "1a", 0, 0, 0], ["Ni", "1b", 0, 0, 0.5], ["Ni", "2d", "1/3", "2/3", 0.3394]], "relaxed_in": "r²SCAN", "starting_structure": "a calculated one from the Alexandria database"}, "values": {"sites": {"Ti1": {"Vzz_1e21_V_per_m2": -0.15, "asymmetry": 0.0, "isotope": "49Ti", "quadrupole_coupling_size_MHz": 0.903, "highest_NQR_line_MHz": 0.193}, "Ti2": {"Vzz_1e21_V_per_m2": 0.1, "asymmetry": 0.0, "isotope": "49Ti", "quadrupole_coupling_size_MHz": 0.622, "highest_NQR_line_MHz": 0.133}, "Ti3": {"Vzz_1e21_V_per_m2": 0.09, "asymmetry": 0.0, "isotope": "49Ti", "quadrupole_coupling_size_MHz": 0.528, "highest_NQR_line_MHz": 0.113}, "Co": {"Vzz_1e21_V_per_m2": 0.26, "asymmetry": 0.0, "Vzz_axis": "along c (towards a neighbouring Ti)", "isotope": "59Co", "quadrupole_coupling_size_MHz": 2.68, "highest_NQR_line_MHz": 0.575}, "Ni1": {"Vzz_1e21_V_per_m2": 0.03}, "Ni2": {"Vzz_1e21_V_per_m2": -0.21, "asymmetry": 0.0, "isotope": "61Ni", "quadrupole_coupling_size_MHz": 0.83, "highest_NQR_line_MHz": 0.415}, "Ni3": {"Vzz_1e21_V_per_m2": -0.13, "asymmetry": 0.0, "isotope": "61Ni", "quadrupole_coupling_size_MHz": 0.505, "highest_NQR_line_MHz": 0.253}}}, "ground_state": {"method": "r²SCAN", "program": "our DFT code", "energy_above_hull_meV_per_atom": 59, "magnetic_order": "ferrimagnetic"}, "notes_on_the_results": {"notes": ["At Co, a coarser mesh of k-points changes the gradient by 6%.", "By Löwdin's projections, Co's d orbitals hold 7.79 electrons, and dxy + dx²−y² − (dxz + dyz)/2 − dz² is 0.00, with z along the axis of Vzz. These counts move charge from anions to cations, so they compare only between sites with like neighbours, and to about 0.03 electron. A positive imbalance makes Vzz more positive, but uneven p orbitals, which aren't counted, often outweigh it.", "The gradient at Ni1, Ni2 and Ni3 is less sure than the known error says. In our repeats of gradients over 0.3 × 10²¹ V/m² that passed our other checks, our DFT code's and VASP's sizes differed by over a quarter at 17 of 48 sites of Ni and 12 of 44 of Ir, against 4% of all others.", "At Ti1, Ti2, Ti3, Ni1, Ni2 and Ni3, a coarser mesh of k-points may change the gradient by up to a quarter, or by 0.04 × 10²¹ V/m² where it is small.", "At Ni1 the asymmetry comes out as 0.00, and 61Ni's coupling and highest NQR line as 0.128 and 0.064 MHz. Only Vzz is given as a value, and it shows only that the gradient is near zero, since in a metal so small a one may be mostly the k-mesh's noise."]}, "run_times": {"this_property": ["Our DFT code, r²SCAN single point with electric field gradients, 2 runs (12 atoms, spin-polarised): 92 s (576 k-points) and 1.8 min (1,125 k-points) on 16 vCPUs (AMD EPYC).", "Our DFT code, r²SCAN single point (12 atoms, 576 k-points, spin-polarised): 80 s on 16 vCPUs (AMD EPYC).", "Together these used 75 vCPU-minutes."]}}